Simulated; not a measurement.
{"film": "Ru", "face": "Ru(10-11)", "precursor": "Ru(acac)3", "co_reactants": ["Si2H6"], "abbreviations": {"Hacac": "acetylacetone (enol), C5H8O2", "acac": "acetylacetonate, C5H7O2"}, "about": "A calculated cycle of thermal atomic layer deposition (ALD), in growth on one face of the film itself, so it says nothing of nucleation on another material. Its values are calculated, and use a measurement only where they say so. The precursor and the process may never have been tried, and volatility wasn't calculated. * marks an adsorbed species, (g) a gas and (s) a solid. Formulas show which atoms are joined, and no multiple bonds.", "caveat": "In rev-vdW-DF2's tests of this slab with Cl, CO and an adatom, a finer k-mesh than the energies' moved an energy of adsorption by up to 0.02 eV (1.0%), a wider cell (where the site was the same) by 0.008 eV (0.4%), and more held layers by 0.09 eV (4.8%), where the percentages are of those energies' mean size.", "series": ["Thermal ALD on Ru(10-11) with Si2H6, in which the metal's precursor changes", "Thermal ALD on Ru(10-11) from Ru(acac)3, in which the co-reactant changes", "Thermal ALD from Ru(acac)3 and Si2H6, in which the film or its face changes"], "conditions": "Ru(acac)3 at 10 Pa for 2 s, then Si2H6 at 100 Pa for 10 s, each followed by 5 s in vacuum.", "method": {"slab": "The slab was cut from the crystal at rev-vdW-DF2's lattice (a = 2.711, c = 4.276 Å), and is 6.5 Å thick, with its lowest 50% of atoms held. In rev-vdW-DF2 its surface energy is 10% above that of the lowest face that was tried, (0001).", "dft": "Plane-wave PAW DFT in our DFT code. Each adsorbed fragment and each step was calculated alone on a slab about 11 to 14 Å wide. Learned potentials proposed poses and paths, and rev-vdW-DF2 gave the structures and the adsorbates' harmonic vibrations. r²SCAN+rVV10, optB88-vdW and RPBE are single points on those. optB88-vdW is close kin to rev-vdW-DF2, so their agreement shows little. RPBE has no dispersion, and can leave a molecule unbound on those structures, which acts as a false barrier to its landing, so its kinetics means little for bulky precursors.", "network": "The steps were listed by rule: the loss of each ligand, the scissions of small fragments, chosen transfers of H and of ligands, and the ways to volatile products. A step outside that list may be faster. A metal complex or silane that any of our cycles doses is taken only in the pose in which it lands, even where a step makes it on the face. Some have a form that is lower by 0.2 to about 2 eV, so such a step can be far too slow. A larger ligand breaks down only by the one or two routes that a rough search with the learned potential PET-MAD found easiest, and takes H in one order. That choice matters: for one Ru precursor, adding other cycles' carbon fragments cut the growth 7 to 600 times, and the precursor's own deposition thousands of times.", "rates": "Harmonic transition-state theory, on the adsorbates' own modes less a saddle's lowest, with those under 50 cm⁻¹ raised to that, and ideal gases with their full entropy. There's no tunnelling, and equivalent paths count once. Diffusion and a molecule's landing in its adsorbed state are assumed to have no barrier. An atom joins or leaves a solid, with no barrier, as a bare adatom. On a flat face a lone one usually lies well above the solid, so the last ligand may leave more easily at a real step or island. A metal atom can also do so with one of the face's O, as at a kink, and in a further run with one halogen. Either can give etching, which may or may not be real. Where DFT's layers of a compound film's own elements, or of Al or Zn, gather into islands, atoms also pass straight between those and the solids, which can speed etching as well as growth, though a step's values are a lone adatom's. Other atoms first have to leave theirs.", "simulation": "Our own mean-field rate equations, with 15 sites a nm² and nothing fitted to measurements, ran from the clean face for up to 100 cycles. Residues can go on building up for thousands, so even a growth that isn't marked as still changing may later fall, or stop. By-products never return, one with a metal, Si or B but no C or H leaves no faster than its vapour pressure in that functional allows (where it isn't also a reactant, and the calculated solids and 100 Pa of O2 can make it up; RPBE's is often many powers of ten above the others', and can give false etching), and the face keeps its structure. In a cycle, residues stay on top and block the face, and a solid that their chemical potentials favour is only noted. The precursor was also run by itself, on the steps that all its cycles on this face share, and once more with its metal's carbides, nitrides, oxides and phosphides free to grow and one atomic layer of the film within reach. Any carbon of its own can also become graphite, with no barrier, in a third such run, and in no other. In those three its own O, and its N except on a nitride, are crowded as its other fragments are. No other solid has a surface of its own, so the model can miss the growth of an oxide that ends a real window. The cycles ended sooner only where they repeated exactly, or were very slow to integrate. Any others are marked as still changing if their deposit varied by over 5% plus 0.005 atoms a nm² in the last 30, unless they swing. A swing's mean can depend on the time steps. Si or B that nothing takes up stays adsorbed, so its dose limits itself by assumption. Bare foreign adatoms that are under 1e-20 a site name no solid, unless the face also holds islands of them, or bare carbon chains.", "crowding": "A fragment's binding weakens as in DFT's layers of it, or of one with the same two or more atoms other than H, and steeply beyond the densest, which a small cell can make too sharp for a large ligand. Any other, and NH3, is raised by the layer's spreading pressure times its van der Waals footprint, and if it's volatile by at most its binding. Any attraction in DFT's layers is left out, unless single atoms gather into islands. A gas with a calculated vapour pressure counts as volatile above 1e-4 Pa, a sharp switch that can itself start or stop the growth. Only this cycle's own layers lend their curves, so another cycle on this face may crowd the same fragment differently. A molecule that may lie on top of the layer takes almost no room, so one that evaporates slowly can pile up past a layer. A metal complex's saddle is raised as its reactants are, and any other by the mean of its two sides. There are no hydrogen bonds between unlike species, so NH3 and H2O are hindered too much. In 5678 of our rev-vdW-DF2 calculations of a fragment or a saddle in a layer of another, made after this rule was chosen, the mean rise was 0.52 eV, and 0.80 eV by this rule, whose mean error was 0.50 eV (77% of the rises' mean size). 40% of those layers were of O, CO, Cl or F, and 75% on pure metals. A full layer can jam, since a step's products need their whole size in it, which can give a false lack of growth. Growth can be very sensitive to those sizes: making one residue 7% smaller cut one cycle's a hundredfold, and giving fragments that differ only in H their own sizes, in place of one, moved some onsets by over 200 K, in several functionals alike. The model also assumes that H crowds only H, that bare metal atoms crowd only each other, that a co-reactant's own O, N, halogen, Si, B, Al or Zn species crowd only each other (but for O beside a halide or oxide precursor), and that all the rest crowd each other. In DFT's layers those groups do crowd each other. The assumption stands in for a real layer's defects and for reactions on top of it, so the groups' amounts can add up to more than a real face holds. One further run has a single group. Where a layer was calculated in two cells, and its lone fragment binds more strongly in the wider one than in the narrower, that gain is left out, as is any smaller repulsion."}, "checks_against_measurements": ["This model missed our pass mark against published processes (70% of each outcome right, and temperatures within 50 K, better than guessing their median and 75% in order). So did an earlier version, whose cases guided its changes. It ran at its own doses, on flat faces, and is fitted to no case, but wasn't built blind to any. Growth counted, self-limited or not, at any temperature that the paper tried, unless one foreign solid stayed favoured. The figures are rev-vdW-DF2's. Its new cases are too few for a pass. Of 6 processes that grew the metal, it grew it in 3, but all of those are just old cases with one more dose. In 6 that grew an oxide or a nitride, it grew no metal, but nothing else either. For 7 precursors, its temperatures of decomposition were a mean 219 K from the published ones (42% of the absolute temperature; +162 K with its sign), or 120 K (23%; +40 K) if their carbon can become graphite, against 85 K for guessing their median. Many of the published ones are only upper bounds, and one is disputed. On the old cases, which are no test of the changes, it grew the metal in 19 of the 24 that did (RPBE in 4, and rev-vdW-DF2 in 2 if every adsorbate crowds every other), and wrongly in 3 of the 11 that didn't. It was off by 78 K (16%; +58 K) in 18 lowest reported temperatures of growth, against 47 K for guessing, and by 267 K (50%; +255 K) in 8 of decomposition, or 126 K (24%; +37 K) with graphite, against 86 K. Temperatures outside 50 to 650 °C count as those ends, and without graphite 9 of the 15 precursors didn't decompose below 650 °C. Most of the processes that grew the metal burn the ligands of Ru, Rh or Ir, and none confirms the model's growth from a chloride, or of a silicide or an aluminide.", "The model also missed our pass mark on published processes for Co, Cu, Ni, Pt, W and four nitrides, with no silicide or aluminide among them. They were listed beforehand, but the model was then changed after runs on closely related cycles, and a few weren't calculated. In rev-vdW-DF2 it grew the metal in 13 of 15 that did (7 if every adsorbate crowds every other, and 4 in RPBE), though two of those were only a Cu precursor's own decomposition. The count stayed at 13 until more of nitrogen's steps were added, which made it 14, but that came after these results had been seen, so the gain is no test. It grew the metal in just 2 of 12 more that had been set aside as poorer tests. It grew a conducting nitride in 2 of 10 that did, and only from 450 °C. Of 28 that gave an oxide, another nitride or nothing, it wrongly grew the conductor in 11 (4 with that crowding), and nothing in 14. With O₂ or O₃ as the only co-reactant, all 12 processes of Co, Cu, Ni and W really gave oxides, but it gave the metal in 7. It was off by a mean 122 K (23% of the absolute temperature; +89 K with its sign) in 11 lowest reported temperatures of growth, most of all on the nitrides, against 79 K for guessing their median. In 11 temperatures of decomposition, many only bounds and none on Cu or Ni, it was off by 264 K (51%; +264 K), or 135 K (26%; +84 K) with graphite, against 66 K. Those figures count as 650 °C the 2 that didn't grow below that, and the 7 that didn't decompose (1 with graphite).", "Against the tabulated enthalpies of 26 whole reactions of 12 precursors (halides, carbonyls and RuO₄), for each molecule of precursor, the mean absolute error was 1.57 eV (47% of the mean size) in rev-vdW-DF2, 1.59 (47%) in r²SCAN+rVV10, 1.94 (57%) in optB88-vdW and 1.76 (52%) in RPBE. Every one was too far uphill in every method, so the methods' spread doesn't show this error. VASP repeated three of them in all but RPBE, and was a further 0.05 to 0.36 eV uphill (2% to 13% of the error). In rev-vdW-DF2, 93 differences between them of over 0.3 eV (5.1 on average) were 15% off, and 95% had the right sign. So rev-vdW-DF2 missed our pass mark (0.5 eV and 15%). For 3 that burn two precursors' ligands, the mean absolute error was 5.53 eV (8.9% of the mean size) in rev-vdW-DF2, 4.46 (7.1%) in r²SCAN+rVV10, 5.67 (9.1%) in optB88-vdW and 4.88 (7.8%) in RPBE. So rev-vdW-DF2 missed our pass mark (the same).", "Against 15 barriers of small molecules on Ru, Rh, Ir and NiAl, derived from measurements (three are those of functionals that match molecular beams, one of them RPBE), the mean absolute error was 0.41 eV (46% of the mean size) in rev-vdW-DF2, 0.50 (55%) in r²SCAN+rVV10, 0.35 (39%) in optB88-vdW and 0.16 (18%) in RPBE. On average rev-vdW-DF2 put the 7 from the gas 0.56 eV (77%) too low, the 5 splittings on the surface 0.29 eV (31%) too low and the 3 recombinations 0.28 eV (22%) too high. In rev-vdW-DF2, 29 differences between them of over 0.2 eV (0.87 on average) were 58% off, and 86% had the right sign. So rev-vdW-DF2 missed our pass mark (0.2 eV and 25%, with differences under 50% off and 85% right in sign). RPBE met it. Trends between faces are barely tested. No measured case had a halogen, a precursor or a large ligand, or was on Mo or a silicide.", "Against 9 binding energies of H, O and small molecules on Ru, Rh and Ir, derived from measurements, the mean absolute error was 0.33 eV (29% of the mean size) in rev-vdW-DF2, 0.49 (43%) in r²SCAN+rVV10, 0.33 (29%) in optB88-vdW and 0.29 (25%) in RPBE. In rev-vdW-DF2, all of them were too strong. RPBE's error is mostly that of NH₃ and two alkanes, which it binds too weakly or not at all. In rev-vdW-DF2, 7 differences between them of over 0.2 eV (0.61 on average) were 25% off, and 100% had the right sign. So rev-vdW-DF2 missed our pass mark (0.2 eV and 25%, with differences under 50% off and 85% right in sign). Trends between faces are barely tested. No measured case had a halogen, a precursor or a large ligand, or was on Mo or a compound."], "this_network": {"fragments": 75, "steps": {"with a saddle": 94, "with no saddle on their lowest proposed path": 5, "with an estimated top": 4, "dropped, since a fragment of theirs falls apart by itself": 2}, "layers": 14}, "how_steps_are_given": "Each functional's list is the reaction energy and the barrier (electronic, in eV), and log10 of the rate constant per second at 200, 300 and 400 °C. All are for the bare face, and count from reactants that lie apart, so crowding changes them. A rate is the constant times each reactant's coverage, and a landing's is for one site at its dose's pressure. The bonds and the prefactor are rev-vdW-DF2's, and the prefactor goes with the electronic barrier at 300 °C. The lists of fastest steps rank only scissions, chosen transfers and desorption, and not additions or most other reverse steps, which may be faster.", "cycle": {"simulation": "rev-vdW-DF2's at 400 °C", "outcome": "no growth of Ru, with solid Ru2Si3 favoured", "route": "A closed route for one unit of film, which doesn't run at any useful rate. It's pieced together from the commonest steps in any of that simulation's cycles, with a preference for taking up a co-reactant and for ordinary by-products.", "net": {"reaction": "Ru(acac)3(g) + 3/2 Si2H6(g) → Ru(s) + 3 SiH3OC(CH3)(CHC(CH3)(O))(g)", "electronic energy, and free energy at 200, 300 and 400 °C with each gas at 1 bar, in eV": {"rev-vdW-DF2": [-1.79, -2.24, -2.34, -2.44], "r²SCAN+rVV10": [-1.61, -2.06, -2.16, -2.26], "optB88-vdW": [-1.62, -2.07, -2.17, -2.27], "RPBE": [-1.53, -1.98, -2.08, -2.18]}, "agreement": "The functionals agree on the sign at 300 °C, where they differ by up to 0.26 eV, or 12% of its mean size.", "by_other_methods": {"about": "Enthalpy at 298 K, partly from measurement. The gases and the solid's free atoms are in each method, in Gaussians, with rev-vdW-DF2's vibrations. The atoms condense by their elements' measured enthalpies of sublimation (CRC Handbook, 2000), and a compound forms from its elements in rev-vdW-DF2. It has no spin–orbit coupling, whose lowering of a heavy atom would put deposition further downhill. No rate or simulation uses it. Against the tabulated enthalpies of 12 reductions of gaseous halides and oxides by H₂, the mean absolute error was 0.46 eV (20% of the mean size) in ωB97M-V, 0.55 (23%) in ωB97M(2) and 0.35 (15%) in CCSD(T). So ωB97M-V missed our pass mark (0.5 eV and 15%). On the 26 reactions by which the slabs' methods were checked, the mean absolute error was 0.72 eV (21% of the mean size) in ωB97M-V, 0.85 (25%) in ωB97M(2) and 0.32 (9.4%) in CCSD(T). On the 3 that burn ligands, the mean absolute error was 1.68 eV (2.7% of the mean size) in ωB97M-V, 1.68 (2.7%) in ωB97M(2) and 0.32 (2.1%) in CCSD(T) (on the 1 that gave a value). No scored case had Rh or Ir.", "enthalpy_at_25_°C_eV": {"ωB97M-V": -2.43, "ωB97M(2)": -1.91}}}, "doses": [{"dose": "Ru(acac)3", "sum": "Ru(acac)3(g) + 9 CHCC* + 3 Si* → Ru(s) + 3 SiH3OC(CH3)(CHC(CH3)(O))(g) + 27/2 C2*", "steps": [{"step": "Ru(acac)3(g) → Ru(acac)3*", "rev-vdW-DF2": [-5.55, 0.0, 3.6, 3.6, 3.5], "r²SCAN+rVV10": [-6.45, 0.0, 3.6, 3.6, 3.5], "optB88-vdW": [-5.32, 0.0, 3.6, 3.6, 3.5], "RPBE": [-0.76, 0.0, 1.8, 0.2, -0.9]}, {"step": "Ru(acac)3* → Ru(acac)2* + acac*", "rev-vdW-DF2": [-0.85, 0.5, 7.7, 8.7, 9.4], "r²SCAN+rVV10": [-0.81, 0.67, 5.9, 7.3, 8.2], "optB88-vdW": [-0.61, 0.43, 8.5, 9.3, 9.9], "RPBE": [-0.41, 0.28, 10.1, 10.7, 11.1], "bonds_at_the_saddle": "Ru–O 2.78 Å", "log10_prefactor": 13.1}, {"step": "Ru(acac)2* → Ru(acac)* + acac*", "note": "Its lowest proposed path only rose, with no saddle, so the barrier is a lower bound for that path.", "rev-vdW-DF2": [-0.66, 1.15, 2.0, 4.1, 5.6], "r²SCAN+rVV10": [-0.68, 1.26, 0.7, 3.1, 4.7], "optB88-vdW": [-0.65, 0.97, 3.9, 5.7, 6.9], "RPBE": [-0.77, 0.79, 5.8, 7.2, 8.3], "log10_prefactor": 14.2}, {"step": "Ru(acac)* → Ru* + acac*", "rev-vdW-DF2": [-0.29, 0.65, 5.6, 6.8, 7.6], "r²SCAN+rVV10": [-0.31, 0.68, 5.3, 6.5, 7.4], "optB88-vdW": [-0.17, 0.68, 5.3, 6.5, 7.3], "RPBE": [-0.08, 0.87, 3.3, 4.8, 5.9], "bonds_at_the_saddle": "Ru–O 3.27 Å", "log10_prefactor": 12.5}, {"step": "CHCC* → CHC* + C*", "times": "9", "rev-vdW-DF2": [-0.85, 0.91, 3.7, 5.3, 6.5], "r²SCAN+rVV10": [-0.99, 0.87, 4.2, 5.7, 6.8], "optB88-vdW": [-0.73, 1.04, 2.4, 4.3, 5.6], "RPBE": [-0.79, 0.96, 3.2, 4.9, 6.1], "bonds_at_the_saddle": "C–C 1.82 Å", "log10_prefactor": 13.4}, {"step": "CHC* → C2* + H*", "times": "9", "rev-vdW-DF2": [0.4, 1.44, -0.4, 2.0, 3.7], "r²SCAN+rVV10": [0.31, 1.44, -0.4, 2.0, 3.7], "optB88-vdW": [0.47, 1.51, -1.2, 1.3, 3.1], "RPBE": [0.49, 1.49, -1.0, 1.5, 3.3], "bonds_at_the_saddle": "C–H 1.46 Å", "log10_prefactor": 14.6}, {"step": "Si* + H* → SiH*", "times": "3", "rev-vdW-DF2": [0.35, 0.86, 4.2, 5.8, 6.9], "r²SCAN+rVV10": [0.42, 0.92, 3.6, 5.3, 6.5], "optB88-vdW": [0.27, 0.81, 4.7, 6.2, 7.3], "RPBE": [0.23, 0.8, 4.8, 6.3, 7.4], "bonds_at_the_saddle": "Si–H 1.56 Å", "log10_prefactor": 13.3}, {"step": "SiH* + H* → SiH2*", "times": "3", "rev-vdW-DF2": [0.87, 0.92, 3.9, 5.6, 6.9], "r²SCAN+rVV10": [0.93, 0.99, 3.2, 5.0, 6.3], "optB88-vdW": [0.81, 0.85, 4.5, 6.1, 7.3], "RPBE": [0.82, 0.87, 4.4, 6.0, 7.2], "bonds_at_the_saddle": "Si–H 2.37 Å", "log10_prefactor": 13.7}, {"step": "acac* + SiH2* → SiH2OC(CH3)(CHC(CH3)(O))*", "times": "3", "rev-vdW-DF2": [0.7, 0.79, 4.8, 6.3, 7.4], "r²SCAN+rVV10": [0.81, 0.9, 3.5, 5.3, 6.5], "optB88-vdW": [0.59, 0.71, 5.6, 7.0, 8.0], "RPBE": [0.62, 0.69, 5.7, 7.1, 8.1], "bonds_at_the_saddle": "O–Si 2.28 Å", "log10_prefactor": 13.2}, {"step": "SiH2OC(CH3)(CHC(CH3)(O))* + H* → SiH3OC(CH3)(CHC(CH3)(O))*, with no saddle by assumption", "times": "3", "note": "Many starts of SiH3OC(CH3)(CHC(CH3)(O))* fell apart as they relaxed on the learned potential PET-MAD, so the simulation lets it split and rejoin with no saddle, beside any path that has one. DFT didn't test that.", "reaction_energy_eV": {"rev-vdW-DF2": 3.21, "r²SCAN+rVV10": 3.65, "optB88-vdW": 2.86, "RPBE": 1.88}}, {"step": "SiH3OC(CH3)(CHC(CH3)(O))* → SiH3OC(CH3)(CHC(CH3)(O))(g)", "times": "3", "rev-vdW-DF2": [1.14, 1.14, 5.8, 7.8, 9.2], "r²SCAN+rVV10": [1.37, 1.37, 3.4, 5.9, 7.6], "optB88-vdW": [1.21, 1.21, 5.1, 7.3, 8.7], "RPBE": [0.16, 0.16, 13.0, 13.1, 13.1], "log10_prefactor": 17.9}, {"step": "2 C* → C2*", "times": "9/2", "rev-vdW-DF2": [1.58, 2.15, -9.7, -5.7, -2.9], "r²SCAN+rVV10": [1.73, 2.28, -11.1, -6.9, -3.9], "optB88-vdW": [1.46, 2.12, -9.3, -5.4, -2.7], "RPBE": [1.48, 2.11, -9.3, -5.4, -2.6], "bonds_at_the_saddle": "C–C 1.90 Å", "log10_prefactor": 13.2}, {"step": "Ru* → Ru(s)", "reaction_energy_eV": {"rev-vdW-DF2": -0.82, "r²SCAN+rVV10": -0.86, "optB88-vdW": -0.75, "RPBE": -0.7}}]}, {"dose": "Si2H6", "sum": "3/2 Si2H6(g) + 27/2 C2* → 9 CHCC* + 3 Si*", "steps": [{"step": "Si2H6(g) → SiHSiH* + 4 H*", "times": "3/2", "note": "No minimum was found for Si2H6*, whose pieces stand for it.", "rev-vdW-DF2": [-7.55, 0.0, 5.0, 5.0, 4.9], "r²SCAN+rVV10": [-8.48, 0.0, 5.0, 5.0, 4.9], "optB88-vdW": [-6.96, 0.0, 5.0, 5.0, 4.9], "RPBE": [-6.14, 0.0, 5.0, 5.0, 4.9]}, {"step": "SiHSiH* → 2 SiH*", "times": "3/2", "rev-vdW-DF2": [-0.05, 0.72, 5.2, 6.5, 7.5], "r²SCAN+rVV10": [-0.04, 0.79, 4.5, 5.9, 7.0], "optB88-vdW": [-0.07, 0.69, 5.5, 6.8, 7.7], "RPBE": [-0.03, 0.74, 5.0, 6.4, 7.3], "bonds_at_the_saddle": "Si–Si 3.05 Å", "log10_prefactor": 12.8}, {"step": "C2* → 2 C*", "times": "9/2", "rev-vdW-DF2": [-1.58, 0.57, 7.1, 8.2, 8.9], "r²SCAN+rVV10": [-1.73, 0.56, 7.3, 8.3, 9.0], "optB88-vdW": [-1.46, 0.65, 6.3, 7.5, 8.3], "RPBE": [-1.48, 0.63, 6.5, 7.7, 8.5], "bonds_at_the_saddle": "C–C 1.90 Å", "log10_prefactor": 13.2}, {"step": "SiH* → Si* + H*", "times": "3", "rev-vdW-DF2": [-0.35, 0.51, 8.1, 9.0, 9.6], "r²SCAN+rVV10": [-0.42, 0.5, 8.1, 9.0, 9.6], "optB88-vdW": [-0.27, 0.54, 7.7, 8.7, 9.3], "RPBE": [-0.23, 0.57, 7.4, 8.4, 9.1], "bonds_at_the_saddle": "Si–H 1.56 Å", "log10_prefactor": 13.4}, {"step": "C2* + H* → CHC*", "times": "9", "rev-vdW-DF2": [-0.4, 1.03, 2.8, 4.6, 6.0], "r²SCAN+rVV10": [-0.31, 1.13, 1.7, 3.8, 5.3], "optB88-vdW": [-0.47, 1.04, 2.6, 4.5, 5.9], "RPBE": [-0.49, 1.01, 3.0, 4.9, 6.2], "bonds_at_the_saddle": "C–H 1.46 Å", "log10_prefactor": 13.7}, {"step": "CHC* + C* → CHCC*", "times": "9", "rev-vdW-DF2": [0.85, 1.76, -5.8, -2.5, -0.2], "r²SCAN+rVV10": [0.99, 1.86, -6.8, -3.3, -0.9], "optB88-vdW": [0.73, 1.76, -5.8, -2.5, -0.2], "RPBE": [0.79, 1.75, -5.6, -2.3, -0.1], "bonds_at_the_saddle": "C–C 1.82 Å", "log10_prefactor": 13.0}]}]}, "competing_reactions": {"fastest_steps_of_each_reactant_and_ligand": {"Ru(acac)3*": [{"step": "Ru(acac)3* → Ru(CH3C(O)CHC(CH2)O)(acac)2* + H*", "rev-vdW-DF2": [-0.68, 0.08, 12.5, 12.6, 12.6], "r²SCAN+rVV10": [-0.75, 0.09, 12.4, 12.5, 12.5], "optB88-vdW": [-0.67, 0.11, 12.2, 12.3, 12.4], "RPBE": [-0.65, 0.13, 12.0, 12.1, 12.2], "bonds_at_the_saddle": "C–H 1.44 Å", "log10_prefactor": 13.3}, {"step": "Ru(acac)3* → Ru(acac)2* + acac*", "values": "as above"}, {"step": "Ru(acac)3* + H* → Ru(acac)2* + Hacac*", "note": "Its top is the highest of several saddles.", "rev-vdW-DF2": [0.02, 1.47, -2.8, 0.0, 2.0], "r²SCAN+rVV10": [0.21, 1.73, -5.6, -2.3, 0.0], "optB88-vdW": [0.17, 1.42, -2.3, 0.4, 2.4], "RPBE": [0.31, 1.39, -2.0, 0.6, 2.5], "bonds_at_the_saddle": "Ru–O 2.03 Å, O–H 1.39 Å", "log10_prefactor": 12.9}, {"step": "Ru(acac)3* → Ru(acac)3(g)", "rev-vdW-DF2": [5.55, 5.55, -36.2, -25.6, -18.3], "r²SCAN+rVV10": [6.45, 6.45, -45.9, -33.6, -25.0], "optB88-vdW": [5.32, 5.32, -33.7, -23.6, -16.5], "RPBE": [0.76, 0.76, 13.0, 13.1, 13.1], "log10_prefactor": 23.1}], "acac*": [{"step": "acac* → CH3C(O)CHC(CH2)O* + H*", "rev-vdW-DF2": [-0.56, 0.14, 12.3, 12.4, 12.5], "r²SCAN+rVV10": [-0.64, 0.14, 12.3, 12.4, 12.5], "optB88-vdW": [-0.55, 0.17, 11.9, 12.1, 12.3], "RPBE": [-0.52, 0.17, 12.0, 12.2, 12.3], "bonds_at_the_saddle": "C–H 1.50 Å", "log10_prefactor": 13.7}]}, "the_precursor_alone": {"about": "One dose and purge of the precursor on the clean face at 400 °C, in rev-vdW-DF2's simulation.", "gases_given_off_less_taken_up_per_nm2": {"H2(g)": 14, "CO(g)": 9.1, "Ru(acac)3(g)": -1.5, "CO2(g)": 0.1}, "left_on_each_nm2": {"CHCC*": 4.1, "C*": 0.94, "C2*": 0.34}, "one_of_its_routes": "Ru(acac)3(g) → Ru(s) + 3 CHCC* + 6 CO(g) + 9 H2(g)", "steps": [{"step": "Ru(acac)3(g) → Ru(acac)3*", "values": "as above"}, {"step": "Ru(acac)3* → Ru(CH3C(O)CHC(CH2)O)(acac)2* + H*", "values": "as above"}, {"step": "Ru(CH3C(O)CHC(CH2)O)(acac)2* → Ru(acac)2* + CH3C(O)CHC(CH2)O*", "rev-vdW-DF2": [-0.72, 1.1, 2.3, 4.3, 5.7], "r²SCAN+rVV10": [-0.7, 1.15, 1.7, 3.9, 5.4], "optB88-vdW": [-0.5, 1.1, 2.3, 4.3, 5.7], "RPBE": [-0.28, 0.94, 4.0, 5.7, 7.0], "bonds_at_the_saddle": "Ru–O 2.45 Å", "log10_prefactor": 14.0}, {"step": "Ru(acac)2* → Ru(CH3C(O)CHC(CH2)O)(acac)* + H*", "rev-vdW-DF2": [-0.72, 0.08, 12.0, 12.0, 12.0], "r²SCAN+rVV10": [-0.94, 0.0, 13.0, 13.1, 13.1], "optB88-vdW": [-0.67, 0.16, 11.2, 11.3, 11.4], "RPBE": [-0.39, 0.41, 8.5, 9.1, 9.5], "bonds_at_the_saddle": "C–H 1.41 Å", "log10_prefactor": 12.7}, {"step": "Ru(CH3C(O)CHC(CH2)O)(acac)* → Ru(acac)* + CH3C(O)CHC(CH2)O*", "rev-vdW-DF2": [-0.5, 1.49, 0.1, 2.8, 4.7], "r²SCAN+rVV10": [-0.37, 1.6, -1.1, 1.8, 3.8], "optB88-vdW": [-0.53, 1.46, 0.3, 3.0, 4.9], "RPBE": [-0.89, 1.07, 4.5, 6.4, 7.8], "bonds_at_the_saddle": "Ru–O 2.93 Å", "log10_prefactor": 15.8}, {"step": "Ru(acac)* → Ru(CH3C(O)CHC(CH2)O)* + H*", "rev-vdW-DF2": [-0.56, 0.2, 11.9, 12.1, 12.2], "r²SCAN+rVV10": [-0.67, 0.14, 12.6, 12.7, 12.7], "optB88-vdW": [-0.4, 0.34, 10.5, 10.9, 11.2], "RPBE": [-0.41, 0.31, 10.8, 11.1, 11.4], "bonds_at_the_saddle": "C–H 1.49 Å", "log10_prefactor": 13.9}, {"step": "Ru(CH3C(O)CHC(CH2)O)* → Ru* + CH3C(O)CHC(CH2)O*", "rev-vdW-DF2": [-0.29, 0.74, 5.7, 7.0, 7.9], "r²SCAN+rVV10": [-0.27, 0.74, 5.7, 7.0, 7.9], "optB88-vdW": [-0.32, 0.74, 5.8, 7.1, 8.0], "RPBE": [-0.18, 0.8, 5.1, 6.5, 7.5], "bonds_at_the_saddle": "Ru–O 2.81 Å", "log10_prefactor": 13.5}, {"step": "CH3C(O)CHC(CH2)O* → CH2C(O)CHC(CH2)O* + H*", "times": "3", "rev-vdW-DF2": [-0.51, 0.26, 11.1, 11.4, 11.6], "r²SCAN+rVV10": [-0.65, 0.2, 11.8, 12.0, 12.1], "optB88-vdW": [-0.42, 0.36, 10.1, 10.6, 10.9], "RPBE": [-0.29, 0.44, 9.2, 9.8, 10.3], "bonds_at_the_saddle": "C–H 1.43 Å", "log10_prefactor": 13.7}, {"step": "CH2C(O)CHC(CH2)O* → CH2C(O)CHC(CH)O* + H*", "times": "3", "rev-vdW-DF2": [0.13, 0.85, 5.8, 7.1, 8.1], "r²SCAN+rVV10": [0.07, 0.87, 5.7, 7.0, 8.0], "optB88-vdW": [0.28, 0.98, 4.5, 6.0, 7.1], "RPBE": [0.34, 1.03, 3.9, 5.5, 6.7], "bonds_at_the_saddle": "C–H 1.60 Å", "log10_prefactor": 14.6}, {"step": "CH2C(O)CHC(CH)O* → CH2C(O)CHC(C)O* + H*", "times": "3", "rev-vdW-DF2": [-0.41, 0.46, 9.4, 10.2, 10.7], "r²SCAN+rVV10": [-0.53, 0.46, 9.4, 10.1, 10.6], "optB88-vdW": [-0.31, 0.49, 9.1, 9.9, 10.4], "RPBE": [-0.37, 0.21, 12.1, 12.3, 12.5], "bonds_at_the_saddle": "C–H 1.53 Å", "log10_prefactor": 14.2}, {"step": "CH2C(O)CHC(C)O* → CH2C(CH)O* + CCO*", "times": "3", "rev-vdW-DF2": [0.07, 1.1, 3.1, 5.1, 6.5], "r²SCAN+rVV10": [0.18, 1.29, 1.1, 3.4, 5.1], "optB88-vdW": [-0.02, 1.06, 3.5, 5.4, 6.8], "RPBE": [-0.39, 0.83, 6.0, 7.5, 8.6], "bonds_at_the_saddle": "C–C 2.11 Å", "log10_prefactor": 14.8}, {"step": "CH2C(CH)O* → CH2C(C)O* + H*", "times": "3", "rev-vdW-DF2": [-0.49, 0.4, 10.2, 10.8, 11.2], "r²SCAN+rVV10": [-0.64, 0.34, 10.8, 11.3, 11.6], "optB88-vdW": [-0.34, 0.51, 9.0, 9.8, 10.3], "RPBE": [-0.38, 0.38, 10.4, 11.0, 11.4], "bonds_at_the_saddle": "C–H 1.48 Å", "log10_prefactor": 14.3}, {"step": "CH2C(C)O* → CCO* + CH2*", "times": "3", "rev-vdW-DF2": [-0.26, 0.67, 7.8, 9.0, 9.8], "r²SCAN+rVV10": [-0.2, 0.8, 6.5, 7.8, 8.8], "optB88-vdW": [-0.26, 0.69, 7.6, 8.8, 9.6], "RPBE": [-0.56, 0.44, 10.3, 11.0, 11.5], "bonds_at_the_saddle": "C–C 1.96 Å", "log10_prefactor": 14.9}, {"step": "CCO* → CO* + C*", "times": "6", "rev-vdW-DF2": [-0.98, 0.49, 8.1, 8.9, 9.5], "r²SCAN+rVV10": [-1.14, 0.44, 8.6, 9.3, 9.8], "optB88-vdW": [-0.84, 0.61, 6.8, 7.8, 8.6], "RPBE": [-0.78, 0.59, 7.0, 8.0, 8.7], "bonds_at_the_saddle": "C–C 1.67 Å", "log10_prefactor": 13.2}, {"step": "CO* → CO(g)", "times": "6", "rev-vdW-DF2": [2.19, 2.19, -6.9, -2.9, -0.2], "r²SCAN+rVV10": [2.37, 2.37, -8.8, -4.5, -1.5], "optB88-vdW": [2.07, 2.07, -5.6, -1.8, 0.7], "RPBE": [1.63, 1.63, -0.9, 2.0, 4.0], "log10_prefactor": 16.3}, {"step": "CH2* → CH* + H*", "times": "3", "rev-vdW-DF2": [-0.92, 0.11, 12.5, 12.6, 12.7], "r²SCAN+rVV10": [-1.02, 0.1, 12.6, 12.7, 12.8], "optB88-vdW": [-0.86, 0.16, 12.0, 12.2, 12.3], "RPBE": [-0.84, 0.17, 11.9, 12.1, 12.2], "bonds_at_the_saddle": "C–H 1.45 Å", "log10_prefactor": 13.6}, {"step": "CH* + C* → CHC*", "times": "3", "rev-vdW-DF2": [1.05, 1.58, -3.8, -0.8, 1.3], "r²SCAN+rVV10": [1.2, 1.72, -5.2, -2.0, 0.2], "optB88-vdW": [0.97, 1.55, -3.5, -0.6, 1.4], "RPBE": [0.96, 1.52, -3.1, -0.3, 1.7], "bonds_at_the_saddle": "C–C 1.92 Å", "log10_prefactor": 13.1}, {"step": "CHC* + C* → CHCC*", "times": "3", "values": "as above"}, {"step": "2 H* → H2*, with no saddle by assumption", "times": "9", "note": "Many starts of H2* fell apart as they relaxed on the learned potential PET-MAD, so the simulation lets it split and rejoin with no saddle, beside any path that has one. DFT didn't test that.", "reaction_energy_eV": {"rev-vdW-DF2": 0.81, "r²SCAN+rVV10": 0.92, "optB88-vdW": 0.74, "RPBE": 0.74}}, {"step": "H2* → H2(g)", "times": "9", "rev-vdW-DF2": [0.53, 0.53, 9.0, 9.9, 10.5], "r²SCAN+rVV10": [0.68, 0.68, 7.4, 8.6, 9.4], "optB88-vdW": [0.47, 0.47, 9.6, 10.4, 10.9], "RPBE": [0.32, 0.32, 11.3, 11.8, 12.1], "log10_prefactor": 14.6}, {"step": "Ru* → Ru(s)", "values": "as above"}]}, "by_thermodynamics": {"about": "Each reactant's most favourable overall reaction by itself or with the film, whatever its rate, among the calculated solids and this network's gases, by rev-vdW-DF2's free energy at 300 °C.", "Ru(acac)3": {"reaction": "Ru(acac)3(g) → Ru(s) + 27/4 C(s) + 3 CO2(g) + 21/4 CH4(g)", "electronic energy, and free energy at 200, 300 and 400 °C with each gas at 1 bar, in eV": {"rev-vdW-DF2": [-4.47, -9.47, -10.4, -11.32], "r²SCAN+rVV10": [-4.12, -9.11, -10.05, -10.97], "optB88-vdW": [-4.3, -9.3, -10.24, -11.15], "RPBE": [-5.27, -10.27, -11.2, -12.12]}, "agreement": "The functionals agree on the sign at 300 °C, where they differ by up to 1.15 eV, or 11% of its mean size."}, "Si2H6": {"reaction": "2 Ru(s) + Si2H6(g) → 2 RuSi(s) + 3 H2(g)", "electronic energy, and free energy at 200, 300 and 400 °C with each gas at 1 bar, in eV": {"rev-vdW-DF2": [-2.89, -3.89, -4.07, -4.26], "r²SCAN+rVV10": [-3.13, -4.13, -4.31, -4.5], "optB88-vdW": [-2.43, -3.43, -3.61, -3.8], "RPBE": [-2.54, -3.54, -3.72, -3.91]}, "agreement": "The functionals agree on the sign at 300 °C, where they differ by up to 0.70 eV, or 18% of its mean size."}}, "decomposition_in_the_gas": {"method": "Single points in Gaussian bases in our DFT code, on PBE0-D3(BJ) structures, for the single steps that a search with the learned potential OrbMol-v2 found likeliest. Saddles have transition-state theory's rates, and bonds that break without one a ceiling, from rejoining at every collision. The rates are for 10 Pa of the vapour in 100 Pa of N2, and are forward ones alone, so less is lost where the products rejoin. Surfaces, chains and routes of several steps aren't counted, and can be far faster. Against 5 measured rates of silanes' and aluminium alkyls' eliminations at high pressure, the rates were off by a mean factor of 18.1 in ωB97M-V, 19.8 in PBE0-D3(BJ) and 86.0 in r²SCAN-D4. As free-energy barriers, in ωB97M-V, 8 differences between them of over 0.2 eV (0.68 on average) were 29% off, and 100% had the right sign. So ωB97M-V missed our pass mark (tenfold, with differences under 50% off and 85% right in sign). No transition metal's rate was checked, nor the slowing at low pressure. These rates aren't in the simulation.", "Ru(acac)3": {"fastest_at_400_°C": "Ru(acac)3 → Ru(CH3C(O)CHCO)(acac)2 + CH3", "log10 of a ceiling on the calculated channels' forward rate per second at 200, 300 and 400 °C": {"ωB97M-V": [-11.2, -6.0, -2.2], "PBE0-D3(BJ)": [-10.8, -5.5, -1.7], "r²SCAN-D4": [-7.6, -3.1, 0.1], "ωB97M(2)": [-9.3, -4.5, -1.1]}}, "Si2H6": {"fastest_at_400_°C": "Si2H6 → SiH4 + SiH2", "doubts": ["Some of these results are doubtful; see the notes after them."], "log10 of the calculated channels' forward rate per second at 200, 300 and 400 °C": {"ωB97M-V": [-7.6, -3.8, -1.2], "PBE0-D3(BJ)": [-9.8, -5.4, -2.5], "r²SCAN-D4": [-9.9, -5.5, -2.6], "ωB97M(2)": [-8.0, -4.1, -1.5], "CCSD(T)": [-8.0, -4.1, -1.5]}, "notes_on_the_results": {"doubts": ["This molecule is one of the check's. At 327 °C and high pressure, ωB97M-V's rate for single molecules is 25 times too fast."]}}}}, "simulated_growth": {"about": "Simulated every 25 °C. Growth is the metal's atoms a nm² in the last cycle, and counts from 0.15. It's unlimited, as in chemical vapour deposition, if it's over 30 or if a dose of the precursor by itself still deposits over a quarter as much after 200 to 1,900 s of it, on the shared steps, which lack any traps or routes that this cycle's add. That deposit may then still be changing, by tenfold or more. What one reactant deposits otherwise is named at about that share, and etching is a net loss of the metal. Such rates assume an endless supply of gas. Self-limited growth needn't be saturated, since the cycle may clear the residues that stop a reactant by itself. A window is where growth is self-limited, the metal's share of the deposit is within 9 at.% of the film's, the precursor doesn't go on depositing with its residues, and no foreign solid is named. One is named only if it's favoured at the end of every dose (in unlimited growth, of the precursor's), among the elements and the incomplete set of compounds, nearly all binary, that were calculated. The face also has to hold over one atom a nm² of each of its foreign elements, even if only in whole ligands, so a solid may be favoured within a window too. Of several, the one that gains most for each of its atoms is named, though another may be more stable. All four functionals put every checked deposition from a halide, a carbonyl or RuO4 too far uphill, by about half of its enthalpy's mean size, so a lack of growth, or etching, may be false even where they agree.", "doubt": "As the precursor lands, a ligand already lets go of much of its hold on the metal, so its binding includes that, and its first barriers aren't those of the whole molecule. Whether a search finds such a form is partly chance, and can make similar precursors' binding differ by over 2 eV. The precursor's carbon has no sink in the model's main runs, so any that stays shuts the face, and limits the growth by assumption. A lack of deposition by the precursor alone, or a window's upper end, is therefore no sign that it's stable. In the other limit, if its carbon can also become graphite with no barrier, which may be too easy, the precursor alone first goes on depositing at 175 °C in rev-vdW-DF2. Only bare C atoms and chains become graphite, so any other fragments can jam the face, and delay that by over 100 K.", "rev-vdW-DF2": {"outcomes": {"50 to 175 °C": "no growth of Ru, with solid SiO2 favoured", "200 to 650 °C": "no growth of Ru, with solid Ru2Si3 favoured"}, "°C": [100, 150, 200, 250, 300, 350, 400], "Ru in a cycle": [0, 0, 0, 0, 0, 0, 0], "Ru from the precursor alone, with no sink for its carbon": [0, 0.0075, 0.0053, 0, 0, 0, 0], "Ru from the precursor alone, if its residues can form solids, and its carbon graphite, with no barrier": [0, 0.069, 2.0, 38, 460, 3300, 20000], "C left in broken ligands by its first dose": [8.0, 9.6, 17, 16, 15, 15, 14], "at_400_°C_where_the_cycles_give_no_growth": {"left_on_each_nm2": {"Si*": 20, "CHCC*": 3.5, "C2*": 1.3, "C*": 0.97}, "most_limiting_step": "The face is still slowly filling with C, of which the doses remove less than they bring."}}, "r²SCAN+rVV10": {"outcomes": {"50 to 200 °C": "no growth of Ru, with solid SiO2 favoured", "225 to 650 °C": "no growth of Ru, with solid Ru2Si3 favoured"}, "°C": [100, 150, 200, 250, 300, 350, 400], "Ru in a cycle": [0, 0, 0, 0, 0, 0, 0], "Ru from the precursor alone, with no sink for its carbon": [0, 0, 0, 0, 0, 0, 0], "Ru from the precursor alone, if its residues can form solids, and its carbon graphite, with no barrier": [0, 0.0056, 0.33, 5.3, 81, 720, 4800], "C left in broken ligands by its first dose": [6.1, 9.1, 11, 17, 14, 16, 15], "at_400_°C_where_the_cycles_give_no_growth": {"left_on_each_nm2": {"Si*": 20, "CHCC*": 4.3, "C2*": 0.91, "C*": 0.47}, "most_limiting_step": "The face is still slowly filling with C, of which the doses remove less than they bring."}}, "optB88-vdW": {"outcomes": {"50 to 175 °C": "no growth of Ru, with solid SiO2 favoured", "200 to 250 °C": "no growth of Ru, with solid Ru2Si3 favoured", "275 to 625 °C": "no growth of Ru, with solid SiC favoured", "650 °C": "no growth of Ru, with solid Ru2Si3 favoured"}, "°C": [100, 150, 200, 250, 300, 350, 400], "Ru in a cycle": [0, 0, 0, 0, 0, 0, 0], "Ru from the precursor alone, with no sink for its carbon": [0, 0, 0.0063, 0, 0, 0, 0], "Ru from the precursor alone, if its residues can form solids, and its carbon graphite, with no barrier": [0, 0.14, 2.0, 29, 380, 1600, 7700], "C left in broken ligands by its first dose": [8.0, 10, 17, 16, 16, 15, 15], "at_400_°C_where_the_cycles_give_no_growth": {"left_on_each_nm2": {"Si*": 20, "CHCC*": 4.2, "C2*": 1.0, "C*": 0.45}, "most_limiting_step": "The face is still slowly filling with C, of which the doses remove less than they bring."}}, "RPBE": {"outcomes": {"50 °C": "no growth of Ru, with solid SiO2 favoured", "75 to 650 °C": "no growth of Ru, with solid Ru2Si3 favoured"}, "°C": [100, 150, 200, 250, 300, 350, 400], "Ru in a cycle": [0, 0, 0, 0, 0, 0, 0], "Ru from the precursor alone, with no sink for its carbon": [0, 0, 0, 0, 0, 0, 0], "Ru from the precursor alone, if its residues can form solids, and its carbon graphite, with no barrier": [0, 0, 0, 0, 0, 0, 0], "C left in broken ligands by its first dose": [4.8, 2.5, 1.2, 1.2, 1.2, 1.2, 1.1], "at_400_°C_where_the_cycles_give_no_growth": {"left_on_each_nm2": {"Si*": 20, "C*": 1.4}, "most_limiting_step": "The face is still slowly filling with C, of which the doses remove less than they bring."}}, "rev-vdW-DF2, if every adsorbate crowds every other": {"50 °C": "no growth of Ru, with solid RuSi favoured", "75 °C": "no growth of Ru, with solid Ru2Si3 favoured", "100 to 150 °C": "no growth of Ru, with solid SiO2 favoured", "175 to 225 °C": "no growth of Ru, with solid C favoured", "250 to 650 °C": "no growth of Ru, with solid Ru2Si3 favoured"}}, "one_simulated_cycle": {"about": "Cycle 100 of rev-vdW-DF2's simulation at 400 °C, on each nm². Only the largest amounts are given.", "doses": [{"dose": "Ru(acac)3", "gases_given_off_less_taken_up": {}, "left_after_its_purge": {"Si*": 20, "CHCC*": 3.5, "C2*": 1.3, "C*": 0.97}}, {"dose": "Si2H6", "gases_given_off_less_taken_up": {}, "left_after_its_purge": {"Si*": 20, "CHCC*": 3.5, "C2*": 1.3, "C*": 0.97}}]}, "simulated_window_up_to_400_°C": {"rev-vdW-DF2": "none", "r²SCAN+rVV10": "none", "optB88-vdW": "none", "RPBE": "none", "agreement": "No functional has one.", "rev-vdW-DF2, if every adsorbate crowds every other": "none"}}